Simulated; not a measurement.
{"formula": "C14H10ClN3Pt", "space_group": "C2/c", "property": "effective masses", "method": {"name": "r²SCAN+rVV10 without spin–orbit coupling or phonons, as the bare bands' conductivity masses, averaged over each edge's carriers at 300 K", "program": "The DFT code and BoltzTraP2 26.3.1"}, "notes": ["A carrier's mass is the harmonic mean over directions.", "The distance to the next band is the least at one k-point, among the states within 0.1 eV of the edge.", "Coordinates of k are in the reciprocal axes of the conventional cell.", "The remaining notes are on the crystal's structure and ground state.", "In a crystal of molecules, the gap in r²SCAN+rVV10 was typically 35 to 45% narrower than by G₀W₀ in our tests."], "caution": "Some of these results are doubtful; see the notes after them.", "structure": {"cell": {"a": 10.851, "b": 13.312, "c": 8.478, "beta": 99.57}, "sites": [["Pt", "4e", 0, 0.0757, 0.25], ["C", "8f", 0.0511, 0.2224, 0.7087], ["C", "8f", 0.0816, 0.1209, 0.6845], ["C", "8f", 0.1597, 0.4794, 0.5168], ["C", "8f", 0.1675, 0.0575, 0.6175], ["C", "8f", 0.1828, 0.4185, 0.0025], ["C", "8f", 0.2192, 0.1107, 0.0732], ["C", "8f", 0.2343, 0.4099, 0.456], ["N", "4e", 0, 0.9344, 0.25], ["N", "8f", 0.1463, 0.0445, 0.1325], ["H", "8f", 0.0972, 0.2878, 0.671], ["H", "8f", 0.0842, 0.4542, 0.5763], ["H", "8f", 0.1269, 0.3622, 0.0503], ["H", "8f", 0.1961, 0.1889, 0.0887], ["H", "8f", 0.2171, 0.3301, 0.4627], ["Cl", "4e", 0, 0.2514, 0.25]], "relaxed_in": "r²SCAN+rVV10", "starting_structure": "a measured one from the Crystallography Open Database"}, "values": {"electron_mass_mₑ": 4.7, "electron_masses_by_direction_mₑ": {"at 18° from c": 3.5, "at 18° from the normal to the bc plane": 5.4, "along b": 5.9}, "electron_density_of_states_mass_mₑ": 6.8, "effective_density_of_conduction_states_at_300_K_per_cm3": 4.4e+20, "conduction_bottom_at": "near k = (0.32, 0.08, −0.04)", "distance_to_the_next_conduction_band_eV": 0.0, "hole_mass_mₑ": 8.0, "hole_masses_by_direction_mₑ": {"along b": 6.6, "at 14° from [10−1]": 7.3, "at 20° from the normal to the ab plane": 12}, "hole_density_of_states_mass_mₑ": 10, "effective_density_of_valence_states_at_300_K_per_cm3": 8e+20, "valence_top_at": "near k = (0.52, 0.48, −0.19)", "distance_to_the_next_valence_band_eV": 0.0}, "ground_state": {"method": "r²SCAN+rVV10", "program": "dft", "energy_above_hull_meV_per_atom": 236, "magnetic_order": "none"}, "notes_on_the_results": {"notes": ["HSE06 puts the valence top at zone-boundary point k = (0, 1, 0), so the holes' masses may differ from these."], "on_the_method": {"known_error": "We have no test on crystals of molecules or on bands as narrow as its electrons' and holes', whose masses depend strongly on the functional, and whose real carriers often hop as small polarons."}}, "run_times": {"this_property": ["r²SCAN+rVV10 single point with band energies, 6 runs (58 atoms, 24 k-points): from 5 s (bands at 2 k-points) to 72 s (bands at 320 k-points) on 16 vCPUs, summing to 3.3 min.", "BoltzTraP2, band interpolation and Boltzmann transport (58 atoms, 6 bands, 326 irreducible k-points): 5 s on 4 vCPUs (Intel Xeon).", "Together these used 54 vCPU-minutes."]}}